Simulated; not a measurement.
{"material": "amorphous SiO₂/largely crystalline HfO₂ with an oxide layer of 50% Nb and 50% Zr", "family": "dipole layers between amorphous silica and largely crystalline hafnia", "design": {"dopant": "Nb", "codopant": "Zr", "share": 50}, "added_cations_1e14_per_cm2": {"Nb": 3.63, "Zr": 3.63}, "method": "Learned potentials made this structure. NEP89 quenched the two films, and PET-MAD relaxed them, and then, with every mass set to 25 u, melted the middle of the stack at 5000 K, held it at 3200 K for 4.5 ps, cooled it to 1400 K in 9 ps and then to 100 K, and relaxed it. r²SCAN at 500 eV (PAW, Γ point, dipole correction) then relaxed it for up to 12 steps, towards 0.12 eV/Å. Atoms tagged 0 stayed where the potentials put them, and those tagged 2 moved as one body. The undoped stacks' and crystalline oxides' values were calculated beforehand in the DFT code, with the same PAW files. A threshold shift is the vacuum step of a blank, which is the same stack with a layer of HfO₂, less this stack's.", "check_against_measurements": "This method missed its check: for six elements, differences between mean shifts were 0.32 V off, where 0.25 was allowed and predicting no change gives 0.44. That supports a large change's direction, and not its size. The other quantities are unchecked. No measured shift was compared for Nb. No measured shift was compared for Zr.", "limits": "There is no silicon channel, gate metal or fixed charge, and the layer was put at the interface by hand. The potentials have no explicit long-range electrostatics. PET-MAD's energies favour large dipoles more than r²SCAN's do, so it probably exaggerates differences between layers. The slab's free faces can set its gap. The melt's height is fixed by an assumed volume for each oxide, which the added thickness mostly repeats.", "note": "This is one small glass. Its step scatters from glass to glass by 0.6 to 1.2 V, depending on the layer, so only the mean of many is a prediction. A state's shares are as the DFT code divides it among the atoms, and another division would give other shares.", "zero_of_the_shifts": "The blank only adds HfO₂ to HfO₂, which should shift nothing, yet its vacuum step lies 0.26 ± 0.05 V from that of the stack with no layer, for an unknown cause. So the zero of these shifts is unsure by about that much, and those from the blank were mostly more negative than the measured ones. This layer's mean shift is negative from the blank and positive from the stack with no layer, so the calculation doesn't show which way it moves a threshold.", "threshold_shift_of_all_cells_V": {"mean": -0.132, "standard_error": 0.067, "cells": 126, "mean_from_the_stack_with_no_layer": 0.133}, "r2SCAN": {"vacuum_step_hafnia_less_silica_eV": -1.79, "slab_gap_eV": 3.486, "highest_filled_state_shares": {"Si": 0.04, "O": 0.96, "Hf": 0.0, "Nb": 0.0, "Zr": 0.0}, "lowest_empty_state_shares": {"Si": 0.0, "O": 0.34, "Hf": 0.04, "Nb": 0.5, "Zr": 0.12}, "threshold_shift_V": -0.292, "largest_force_left_eV_per_angstrom": 0.06, "dopants": {"Nb": {"effective_coordination_number": 4.69, "oxygen_bond_angstrom": 1.921, "share_of_its_oxygens_on_Si": 0.1, "share_of_its_oxygens_on_Hf": 0.76}, "Zr": {"effective_coordination_number": 4.97, "oxygen_bond_angstrom": 2.071, "share_of_its_oxygens_on_Si": 0.39, "share_of_its_oxygens_on_Hf": 0.5}}, "Si_O_Si_bridges": 41, "oxygens_on_one_Si": 14, "O_O_bonds": 0}, "structure_from_the_learned_potentials": {"cell_angstrom": [10.5, 10.5, 29.0], "elements": "Si Si Si O O Si O Si O O O O O Si O Si O Si O O O Si O O Si O O O O O Si Si Si O Si Si O Si O O O O Si O Si O O O O O Si Si O O O Si Si O O O Si O O Si O O O O O O O O Hf O O O Hf O O O O O O O O O O O Hf Hf O O O O Hf O Hf Hf Hf Hf Hf O O O O Hf O Hf O Hf Hf O O O O Hf O O Hf O Hf Hf Hf O O Hf Hf O Hf Hf O O O O Hf O O O O O O O O O O O Nb O O O O O O O O O O Nb Nb O Zr Zr Zr O O O O Nb Zr O", "tags": "10000010011110101010001000001111110011000001101000111111111011110110100012221221221222211111122111212121121212221121112221122111221221211122122111111111111111111111111111", "positions_angstrom": [[3.972, 5.591, 11.579], [4.351, 6.326, 8.645], [2.448, 8.462, 7.796], [2.838, 4.144, 5.956], [7.627, 9.33, 5.098], [5.653, 1.527, 7.545], [5.025, 0.898, 8.891], [7.677, 0.293, 5.792], [6.146, 0.677, 6.226], [9.11, 7.912, 13.927], [7.744, 5.896, 12.715], [3.697, 6.288, 10.141], [3.386, 6.32, 12.904], [7.079, 5.138, 5.898], [9.391, 10.044, 12.266], [1.261, 4.443, 6.206], [1.398, 3.484, 10.294], [0.442, 7.311, 6.147], [5.211, 9.294, 10.358], [1.574, 8.473, 6.412], [0.241, 3.421, 5.404], [9.214, 2.897, 5.721], [7.366, 3.732, 10.925], [8.537, 1.519, 5.062], [8.112, 7.9, 5.728], [5.745, 7.101, 8.486], [7.882, 7.853, 7.349], [10.353, 6.924, 7.597], [9.492, 4.003, 9.546], [0.237, 0.027, 10.12], [9.96, 7.022, 9.238], [9.372, 9.773, 10.666], [6.805, 4.661, 12.122], [0.516, 5.975, 9.891], [7.291, 6.694, 8.338], [4.309, 4.074, 6.634], [6.878, 8.336, 12.28], [7.646, 7.403, 13.354], [3.362, 9.729, 8.144], [4.557, 2.524, 6.947], [8.149, 4.062, 5.337], [8.451, 0.153, 7.21], [8.473, 1.536, 8.079], [9.86, 8.264, 10.263], [4.152, 10.206, 9.499], [7.405, 5.312, 7.49], [1.607, 8.456, 9.209], [3.285, 7.091, 7.71], [7.002, 2.208, 8.148], [9.685, 7.836, 5.294], [6.564, 9.58, 11.242], [8.802, 3.019, 10.609], [8.383, 6.537, 9.485], [3.397, 4.06, 11.758], [9.522, 2.99, 12.062], [9.091, 1.35, 15.55], [1.523, 9.556, 10.445], [8.799, 1.613, 9.719], [1.593, 0.006, 14.541], [4.376, 4.826, 8.069], [1.872, 3.488, 11.823], [5.568, 5.495, 11.559], [4.246, 1.189, 13.506], [0.509, 4.449, 9.35], [0.984, 4.418, 7.825], [2.886, 10.467, 10.478], [1.382, 8.931, 11.956], [9.368, 2.627, 7.319], [7.807, 9.731, 10.192], [7.318, 6.586, 5.164], [1.026, 5.926, 5.568], [5.529, 4.662, 5.709], [6.318, 1.447, 13.762], [3.835, 6.325, 22.116], [6.322, 1.078, 23.875], [3.835, 9.824, 22.117], [4.007, 2.939, 19.642], [6.365, 6.325, 21.918], [1.118, 6.321, 21.939], [2.489, 4.393, 20.078], [6.321, 4.576, 23.872], [3.523, 1.071, 23.936], [2.192, 2.413, 18.732], [8.762, 8.073, 23.938], [1.077, 4.571, 23.895], [6.322, 8.081, 23.868], [9.092, 2.818, 22.124], [7.77, 7.543, 19.635], [7.248, 9.564, 19.126], [0.52, 9.498, 19.322], [0.788, 5.947, 18.292], [7.76, 4.922, 19.43], [5.641, 2.62, 15.502], [6.364, 9.832, 21.914], [2.374, 6.322, 23.518], [4.209, 1.073, 20.376], [6.145, 6.238, 19.756], [7.748, 2.764, 18.507], [10.209, 1.07, 22.418], [5.215, 1.006, 16.781], [7.615, 9.823, 23.503], [10.431, 4.814, 20.336], [1.119, 9.823, 21.938], [9.776, 3.037, 18.618], [9.249, 6.832, 17.064], [2.374, 2.82, 23.518], [6.214, 0.153, 15.285], [10.206, 4.57, 22.421], [0.898, 8.485, 17.541], [7.615, 6.322, 23.505], [2.374, 9.822, 23.519], [9.091, 9.821, 22.122], [6.934, 8.606, 17.206], [7.089, 4.198, 17.11], [6.366, 2.821, 21.916], [9.252, 6.229, 19.147], [0.948, 8.1, 15.159], [5.207, 8.174, 20.259], [7.614, 2.819, 23.504], [3.522, 8.072, 23.935], [4.953, 4.574, 22.399], [9.867, 3.648, 13.945], [1.769, 6.242, 20.047], [1.119, 2.816, 21.936], [3.837, 2.823, 22.12], [5.367, 7.407, 16.317], [3.856, 9.668, 19.725], [0.485, 5.28, 15.169], [4.952, 8.076, 22.397], [4.954, 1.074, 22.398], [5.067, 4.577, 20.286], [1.078, 8.073, 23.896], [8.761, 4.569, 23.936], [2.636, 6.262, 16.177], [10.208, 8.072, 22.42], [5.274, 6.517, 18.017], [7.482, 1.016, 19.44], [10.41, 7.716, 20.202], [1.078, 1.074, 23.895], [8.764, 1.069, 23.937], [0.218, 1.047, 20.206], [9.092, 6.322, 22.126], [3.521, 4.574, 23.933], [2.324, 10.232, 18.46], [6.964, 7.555, 14.881], [6.446, 0.428, 12.102], [0.818, 6.637, 16.472], [8.364, 4.55, 14.806], [1.794, 2.063, 12.605], [8.198, 1.677, 16.862], [5.297, 10.121, 18.347], [10.452, 2.255, 15.278], [9.171, 9.557, 18.44], [3.88, 8.688, 16.164], [3.324, 0.952, 16.164], [1.101, 4.476, 12.911], [5.224, 5.625, 15.285], [0.74, 2.884, 19.745], [2.71, 1.615, 14.256], [2.915, 3.408, 14.815], [2.53, 5.27, 14.386], [2.202, 9.613, 16.38], [8.548, 8.477, 16.101], [8.273, 1.869, 14.232], [9.44, 10.238, 15.439], [5.384, 2.496, 18.244], [2.489, 8.114, 19.933], [6.56, 4.279, 15.389], [0.226, 9.274, 13.515], [6.357, 3.628, 13.308]]}, "structure_after_r2SCAN": {"cell_angstrom": [10.5, 10.5, 29.0], "elements": "Si Si Si O O Si O Si O O O O O Si O Si O Si O O O Si O O Si O O O O O Si Si Si O Si Si O Si O O O O Si O Si O O O O O Si Si O O O Si Si O O O Si O O Si O O O O O O O O Hf O O O Hf O O O O O O O O O O O Hf Hf O O O O Hf O Hf Hf Hf Hf Hf O O O O Hf O Hf O Hf Hf O O O O Hf O O Hf O Hf Hf Hf O O Hf Hf O Hf Hf O O O O Hf O O O O O O O O O O O Nb O O O O O O O O O O Nb Nb O Zr Zr Zr O O O O Nb Zr O", "tags": "10000010011110101010001000001111110011000001101000111111111011110110100012221221221222211111122111212121121212221121112221122111221221211122122111111111111111111111111111", "positions_angstrom": [[3.958, 5.547, 11.536], [4.351, 6.326, 8.645], [2.448, 8.462, 7.796], [2.838, 4.144, 5.956], [7.627, 9.33, 5.098], [5.653, 1.527, 7.545], [5.036, 0.902, 8.895], [7.677, 0.293, 5.792], [6.146, 0.677, 6.226], [9.115, 7.808, 13.738], [7.788, 5.778, 12.511], [3.661, 6.258, 10.121], [3.369, 6.295, 12.842], [7.079, 5.138, 5.898], [9.368, 10.039, 12.129], [1.261, 4.443, 6.206], [1.462, 3.41, 10.21], [0.442, 7.311, 6.147], [5.218, 9.203, 10.232], [1.574, 8.473, 6.412], [0.241, 3.421, 5.404], [9.214, 2.897, 5.721], [7.335, 3.662, 10.743], [8.537, 1.519, 5.062], [8.112, 7.9, 5.728], [5.745, 7.101, 8.486], [7.882, 7.853, 7.349], [10.353, 6.924, 7.597], [9.526, 3.944, 9.538], [0.268, -0.003, 10.0], [9.968, 6.973, 9.23], [9.397, 9.743, 10.533], [6.808, 4.568, 11.962], [0.518, 5.928, 9.9], [7.291, 6.694, 8.338], [4.309, 4.074, 6.634], [6.926, 8.228, 12.063], [7.671, 7.279, 13.139], [3.362, 9.729, 8.144], [4.557, 2.524, 6.947], [8.149, 4.062, 5.337], [8.451, 0.153, 7.21], [8.473, 1.536, 8.079], [9.909, 8.219, 10.245], [4.169, 10.196, 9.471], [7.405, 5.312, 7.49], [1.65, 8.427, 9.218], [3.285, 7.091, 7.71], [7.002, 2.208, 8.148], [9.685, 7.836, 5.294], [6.623, 9.466, 11.025], [8.79, 2.955, 10.555], [8.386, 6.513, 9.481], [3.397, 4.006, 11.788], [9.45, 2.892, 12.017], [8.978, 1.177, 15.463], [1.563, 9.571, 10.4], [8.806, 1.538, 9.699], [1.556, -0.042, 14.428], [4.376, 4.826, 8.069], [1.894, 3.344, 11.746], [5.549, 5.423, 11.487], [4.303, 1.027, 13.182], [0.532, 4.41, 9.345], [0.984, 4.418, 7.825], [2.922, 10.484, 10.46], [1.414, 8.958, 11.901], [9.368, 2.627, 7.319], [7.859, 9.617, 9.973], [7.318, 6.586, 5.164], [1.026, 5.926, 5.568], [5.529, 4.662, 5.709], [6.344, 1.297, 13.481], [3.856, 5.984, 21.756], [6.344, 0.738, 23.515], [3.857, 9.484, 21.758], [3.972, 2.621, 19.308], [6.386, 5.985, 21.558], [1.139, 5.98, 21.579], [2.491, 4.08, 19.75], [6.343, 4.236, 23.512], [3.544, 0.73, 23.576], [2.17, 2.142, 18.331], [8.784, 7.732, 23.578], [1.098, 4.231, 23.535], [6.344, 7.741, 23.508], [9.113, 2.477, 21.764], [7.776, 7.218, 19.333], [7.222, 9.277, 18.949], [0.504, 9.222, 19.049], [0.771, 5.683, 17.982], [7.783, 4.603, 19.171], [5.613, 2.38, 15.243], [6.386, 9.491, 21.554], [2.395, 5.981, 23.159], [4.175, 0.76, 20.045], [6.154, 5.917, 19.415], [7.64, 2.49, 18.391], [10.231, 0.729, 22.058], [5.435, 0.728, 16.488], [7.636, 9.482, 23.143], [10.444, 4.477, 19.981], [1.14, 9.482, 21.578], [9.715, 2.671, 18.31], [9.243, 6.63, 16.794], [2.395, 2.48, 23.158], [6.299, -0.106, 14.907], [10.228, 4.229, 22.061], [0.865, 8.274, 17.272], [7.636, 5.982, 23.145], [2.395, 9.482, 23.159], [9.113, 9.48, 21.762], [6.902, 8.36, 16.971], [7.079, 3.89, 16.893], [6.388, 2.48, 21.556], [9.26, 5.936, 18.833], [1.008, 7.962, 14.904], [5.235, 7.853, 19.922], [7.636, 2.478, 23.144], [3.544, 7.731, 23.575], [4.975, 4.234, 22.039], [9.848, 3.498, 13.905], [1.793, 5.93, 19.694], [1.14, 2.476, 21.576], [3.859, 2.483, 21.76], [5.36, 7.18, 16.034], [3.863, 9.359, 19.39], [0.451, 5.117, 14.956], [4.974, 7.735, 22.037], [4.976, 0.734, 22.038], [5.079, 4.246, 19.931], [1.099, 7.733, 23.536], [8.782, 4.228, 23.576], [2.618, 6.03, 15.985], [10.229, 7.732, 22.061], [5.273, 6.23, 17.701], [7.481, 0.713, 19.316], [10.424, 7.401, 19.885], [1.1, 0.733, 23.536], [8.786, 0.728, 23.577], [0.232, 0.731, 19.881], [9.114, 5.981, 21.766], [3.542, 4.233, 23.574], [2.32, 9.98, 18.203], [6.95, 7.381, 14.636], [6.552, 0.354, 11.808], [0.805, 6.489, 16.21], [8.331, 4.471, 14.643], [1.813, 1.906, 12.482], [7.918, 1.302, 16.712], [5.337, 9.861, 18.094], [10.289, 2.156, 15.362], [9.138, 9.281, 18.201], [3.861, 8.426, 15.934], [3.515, 0.656, 15.893], [1.081, 4.311, 12.799], [5.207, 5.387, 15.035], [0.721, 2.576, 19.371], [2.832, 1.43, 14.09], [2.89, 3.19, 14.71], [2.549, 5.068, 14.204], [2.231, 9.43, 16.142], [8.523, 8.309, 15.898], [8.237, 1.773, 14.136], [9.41, 10.095, 15.27], [5.443, 2.192, 18.016], [2.519, 7.786, 19.581], [6.548, 4.054, 15.178], [0.178, 9.234, 13.388], [6.382, 3.484, 13.11]]}, "run_times": ["melt and quench of 2 cells with the learned potential PET-MAD, 64 runs (170 atoms): 2,002 to 7,638 s each on 4 vCPUs (AMD EPYC, Intel Xeon).", "r²SCAN relaxation, 128 runs (170 atoms): 120 to 1,322 s each on 16 vCPUs (AMD EPYC, Intel Xeon).", "HSE06 single point, 4 runs (170 atoms): 693 to 792 s each on 16 vCPUs (AMD EPYC)."]}